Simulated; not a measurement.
{"formula": "LaSc2Cu9", "space_group": "P6_3/mmc", "property": "relaxed structure and formation energy", "method": {"name": "r²SCAN", "program": "dft", "known_error": "On alloys and other crystals with few anions or none in our tests, it missed measured formation enthalpies by 0.05 eV per atom and volumes by 1.5% on average. Its competing phases and elements may have used any of our builds. Put on one zero, their energies agreed within 0.13 meV per atom in nine of ten, but about one magnetic run in fifty ended in another state."}, "notes": ["A learned potential took the relaxation's first steps, and DFT finished it. No distortion of lower symmetry was looked for, except any that an order of spins or orbitals brings, so the crystal may be unstable against one.", "The hull is built from a list of measured and predicted phases of these elements, in the same method. Most of those were relaxed by a learned potential and then loosely by DFT, which in a few left the potential's cell as it was.", "In our tests the cohesive energies of 22 transition metals missed by 0.4 eV per atom on average, and a compound carries its elements' errors in proportion.", "The states at the Fermi level are averaged over about 0.1 eV.", "A label such as Cu1 counts that element's sites, in the structure's order.", "The formation energy is relative to double hcp La, hcp Sc (ferromagnetic in r²SCAN, unlike the real metal; the moments lower that metal by about 40 meV per Sc atom) and fcc Cu.", "Our list of phases has no other structure of this formula, so none was compared."], "values": {"formation_energy_eV_per_atom": -0.18, "energy_above_hull_meV_per_atom": 33, "cohesive_energy_eV_per_atom": 4.1, "band_gap_eV": 0.0, "states_at_fermi_level_per_eV_per_atom": 0.7, "unenhanced_sommerfeld_coefficient_mJ_per_K2_per_mol_of_atoms": 1.66, "density_g_per_cm3": 7.33, "volume_Å3_per_atom": 15.12, "magnetic_order": "none", "dimensions_of_bonding": 3, "is_polar": false, "nearest_neighbours_Å": {"Cu–Cu": 2.47, "Sc–Cu": 2.87, "La–Cu": 2.93}, "neighbours": {"La": "18 Cu (6 at 2.93 and 12 at 3.28 Å) and 2 Sc at 3.56 Å", "Sc": "12 Cu (3 at 2.87, 6 at 2.94 and 3 at 2.98 Å), 3 Sc at 3.10 Å and 1 La at 3.56 Å", "Cu1": "6 Cu at 2.47 Å and 6 Sc at 2.98 Å [icosahedron]", "Cu2": "9 Cu (6 at 2.55 and 3 at 2.93 Å) and 3 La at 2.93 Å", "Cu3": "9 Cu (6 at 2.54 and 3 at 2.93 Å) and 3 La at 2.93 Å", "Cu4": "7 Cu at 2.47 to 2.56 Å, 3 Sc (1 at 2.87 and 2 at 2.94 Å) and 2 La at 3.28 Å [icosahedron]"}, "lowest_mixture_of_other_formulas": [{"formula": "Sc2Cu7", "space_group": "C2/m", "share_of_atoms": 0.75, "formation_energy_eV_per_atom": -0.219, "structure_is_from": "our own calculations"}, {"formula": "LaCu2", "space_group": "P6/mmm", "share_of_atoms": 0.25, "formation_energy_eV_per_atom": -0.195, "structure_is_from": "the Materials Project"}], "energy_above_that_mixture_meV_per_atom": 33}, "structure": {"cell": {"a": 5.083, "c": 16.222}, "sites": [["La", "2c", "1/3", "2/3", 0.25], ["Sc", "4f", "1/3", "2/3", 0.0307], ["Cu", "2a", 0, 0, 0], ["Cu", "2b", 0, 0, 0.25], ["Cu", "2d", "1/3", "2/3", 0.75], ["Cu", "12k", 0.1681, 0.3362, 0.6218]], "relaxed_in": "r²SCAN", "before_relaxation": {"source": "a calculated one from the Alexandria database", "space_group": "P6_3/mmc", "cell": {"a": 5.184, "c": 16.091}, "sites": [["La", "2c", "1/3", "2/3", 0.25], ["Sc", "4f", "1/3", "2/3", 0.0295], ["Cu", "2a", 0, 0, 0], ["Cu", "2b", 0, 0, 0.25], ["Cu", "2d", "1/3", "2/3", 0.75], ["Cu", "12k", 0.1683, 0.3366, 0.6216]]}}, "notes_on_the_results": {"notes": ["The relaxed crystal is itself among the listed phases, one from Alexandria.", "No lower state came from starting with parallel or opposed spins."]}, "run_times": {"relaxation_and_ground_state": ["The learned potential PET-MAD, first guess at the structure, which DFT may not use (24 atoms): 13 s on 4 vCPUs (AMD EPYC).", "r²SCAN single point, 3 runs (24 atoms): from 26 s (144 k-points, light settings) to 64 s (50 k-points, spin-polarised) on 4 vCPUs (Intel Xeon), summing to 2.1 min.", "r²SCAN single point, 9 runs: from 9 s (24 atoms, 147 k-points, spin-polarised, light settings) to 3.0 min (48 atoms, 72 k-points, spin-polarised, light settings) on 16 vCPUs, summing to 7.2 min.", "r²SCAN relaxation, 2 runs (24 atoms): 39 s (300 k-points, 4 steps) and 40 s (192 k-points, 6 steps) on 16 vCPUs (Intel Xeon).", "r²SCAN single point with band energies (24 atoms, 192 k-points, bands at 78 k-points): 33 s on 16 vCPUs (Intel Xeon).", "Together these used 2.6 vCPU-hours."]}}